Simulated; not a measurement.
{"molecule": "CoFCl", "what": "How chlorofluorocobalt ionises, takes up an electron and breaks into ions, in the gas", "formula": "ClCoF", "about": "Each species is calculated as one molecule in vacuum, in its lowest form found. Molecules are chosen to fill series, and some have never been made.", "series": ["The ions of MFCl, in the gas", "The ions of CoClX, in the gas", "The ions of CoFX, in the gas", "The ions of CoFₙCl, in the gas", "The ions of CoF₂₋ₙClₙ, in the gas", "The ions of CoFClₙ, in the gas", "Ions by the loss of F from MFCl, in the gas", "Ions by the loss of X from CoClX, in the gas", "Ions by the loss of F from CoFX, in the gas", "Ions by the loss of F from CoFClₙ, in the gas", "Ions by the loss of Cl from MFCl, in the gas", "Ions by the loss of Cl from CoClX, in the gas", "Ions by the loss of X from CoFX, in the gas", "Ions by the loss of Cl from CoFₙCl, in the gas"], "method": {"program": "PySCF 2.15.1, with density fitting. Our own code converges most of its orbitals, by direct minimisation, moves the atoms, and does some of its sums in a faster order.", "structures": "Relaxed in ωB97X-D3(BJ) and def2-TZVP (def2-SVP on C and H past 12 atoms), with core potentials beyond Kr, and with diffuse s and p functions for an anion. Differences of its forces gave the harmonic vibrations. Hirshfeld's charges and spins rest on spherical, spin-restricted Hartree–Fock atoms in their ground configurations, with fractional fillings.", "search": "A neutral's shapes, conformers and spins were searched with the learned potential OrbMol-v2, and then with DFT. Each ion was relaxed in its likely spins, first in def2-SVP, from the neutral's structure, from forms that the potential proposed and, with up to 8 atoms, from stretched and bent ones. It's the lowest form that any start reached, even if its bonds changed. Other isomers weren't searched for, and may lie lower.", "energies": "Differences of single points on those structures, with all electrons and scalar relativity (X2C), in x2c-TZVPPall with diffuse s, p and d functions (on H, x2c-TZVPall with a diffuse s). Each electronic state is the lowest found in ωB97X-D3(BJ), and the other methods start from it. Open shells are unrestricted, and so is a singlet where that was found to lower it. The main method is ωB97M-V, whose VV10 term is added after convergence, and B2GP-PLYP is a double hybrid. Each species has the spin that is lowest in ωB97M-V, unless all three other functionals put another lower. PBE0, and r²SCAN more so, tend to spread a hole or an extra electron too widely, which makes such ions too stable. An anion counts only if it holds its electron, in ωB97M-V and at its own structure, since the energy of one that doesn't depends on the basis.", "CCSD(T)": "On BHandHLYP's determinant of the same state, in x2c-QZVPPall with diffuse s to f functions (on H, x2c-TZVPPall with diffuse s and p). The empty orbitals are cut to the natural ones with fillings over about 10⁻⁴, and MP2 adds the rest. The valence is correlated, with the outer core of groups 1 to 12 and the filled d shell of groups 13 and 14. It isn't extrapolated to a complete basis.", "shared_terms": "Every method's value includes the same spin–orbit shift, from two-component X2C with Boettger's screening, in a split-valence basis, with 30% exact and 70% non-collinear Slater exchange, whose spin part is scaled where a transition metal's spin would otherwise change. In tests that scaling itself lowered a state by up to 0.14 eV (2% of an ionisation energy), and which states had it isn't recorded. The shift can also miss much of a degenerate level's lowering, which matters most in small radicals of heavy metals. Adiabatic values and thresholds are for 0 K, with the same unscaled zero-point energies. Vertical ones have none. An affinity is positive where the anion lies below the neutral.", "neutrals_whose_search_was_refined_in_PBE0-D3(BJ)_in_dft": ["CoCl", "CoF"]}, "checks_against_measurements": ["On 24 measured vertical ionisation energies of transition metals' compounds (d⁰ and d¹⁰ halides and oxides, metallocenes and two carbonyls), ωB97M-V is off by a mean of 0.22 eV (2.3%), which passes the limit of 5% that was set beforehand, as do its trends. It had no case like this one, so this counts as unchecked.", "On 23 measured adiabatic ionisation energies of transition metals' compounds (small oxides, carbonyls, Cp compounds and three monofluorides), ωB97M-V is off by a mean of 0.22 eV (2.9%), which passes the limit of 5% that was set beforehand, as do its trends. It had no case like this one, so this counts as unchecked.", "On 36 measured adiabatic electron affinities of transition metals' compounds (mostly oxides and carbonyls, with only two halides), ωB97M-V is off by a mean of 0.20 eV (9.8%), which passes the limit of 12% that was set beforehand, as do its trends. It had no case like this one, so this counts as unchecked.", "On 14 measured vertical detachment energies (two thirds of them of metal halides' closed-shell anions), ωB97M-V is off by a mean of 0.13 eV (2.7%), but that is too few to judge. It gave no value for 1 more. Its mean signed error is -2.0%, and its largest is 0.22 eV. Its differences between related molecules are 17% off, and 5 of the 5 that are clearly not zero have the right sign. The other methods' mean errors are PBE0-D3(BJ) 11.1% on 14, r²SCAN-D4 15.0% on 14, B2GP-PLYP-D3(BJ) 5.4% on 14, CCSD(T) 1.2% on 14.", "On 16 measured thresholds of dissociative ionisation (of halomethanes, three hydrides and three carbonyls), ωB97M-V is off by a mean of 0.25 eV (2.1%), which passes the limit of 3% that was set beforehand, as do its trends. It had no case like this one, so this counts as unchecked.", "Vertical affinities and the other thresholds have no check of their own."], "check_of_the_search": "120 of these molecules, of up to 25 atoms, were drawn at random and calculated again from other starts, with twice the search. Of 63 main-group ones, 59 kept their ionisation energies and adiabatic affinity within 0.05 eV (about 0.5% of an ionisation energy), and in 1 a value changed by over 0.2 eV or only one search found the ion. Of 57 with a transition metal, 54 kept their ionisation energies and adiabatic affinity within 0.05 eV (about 0.5% of an ionisation energy), and in none a value changed by over 0.2 eV or only one search found the ion.", "check_in_a_second_code": "Psi4 1.11 repeated ωB97M-V's single points for 56 small molecules drawn at random, from its own first guess and with no search for the electronic state. Of 99 adiabatic ionisation energies and affinities, 88 agree within 0.02 eV (about 0.2% of an ionisation energy, or 1% of an affinity), and 9 differ by over 0.1 eV. In 8 of those Psi4's total energies are the higher, as they would be if it stopped in a higher state. The median difference is 0.3 meV. ", "doubts": ["Some of these results are doubtful; see the notes after them."], "ionisation": {"vertical_ionisation_energy": {"eV": {"ωB97M-V": 11.09, "PBE0-D3(BJ)": 10.77, "r²SCAN-D4": 10.2, "B2GP-PLYP-D3(BJ)": 11.07, "CCSD(T)": 11.07}, "agreement": "They agree on its sign, and span 0.89 eV (8% of ωB97M-V's).", "of_which_eV": {"spin–orbit": 0.01}}, "adiabatic_ionisation_energy": {"eV": {"ωB97M-V": 10.9, "PBE0-D3(BJ)": 10.59, "r²SCAN-D4": 10.06, "B2GP-PLYP-D3(BJ)": 10.88, "CCSD(T)": 10.74}, "agreement": "They agree on its sign, and span 0.84 eV (8% of ωB97M-V's).", "of_which_eV": {"zero-point": 0.01, "spin–orbit": 0.0}}, "the_ion's_relaxation_from_the_neutral's_structure_in_ωB97M-V_eV": -0.2, "the_orbital_that_is_emptied_in_ωB97M-V": {"percent_on": {"Co 3d": 78, "Cl 3p": 18, "F 2p": 4}, "rms_radius_Å": 1.2, "without_that_electron_it_is_a": "quintet"}}, "attachment": {"vertical_electron_affinity": {"eV": {"ωB97M-V": 2.25, "PBE0-D3(BJ)": 2.14, "r²SCAN-D4": 2.41, "B2GP-PLYP-D3(BJ)": 2.1, "CCSD(T)": 2.25}, "agreement": "They agree on its sign, and span 0.31 eV (14% of ωB97M-V's).", "of_which_eV": {"spin–orbit": 0.0}}, "adiabatic_electron_affinity": {"eV": {"ωB97M-V": 2.31, "PBE0-D3(BJ)": 2.17, "r²SCAN-D4": 2.42, "B2GP-PLYP-D3(BJ)": 2.12, "CCSD(T)": 2.26}, "agreement": "They agree on its sign, and span 0.30 eV (13% of ωB97M-V's).", "of_which_eV": {"zero-point": 0.01, "spin–orbit": 0.0}}, "anion's_vertical_detachment_energy": {"eV": {"ωB97M-V": 2.39, "PBE0-D3(BJ)": 2.27, "r²SCAN-D4": 2.54, "B2GP-PLYP-D3(BJ)": 2.2, "CCSD(T)": 2.36}, "agreement": "They agree on its sign, and span 0.34 eV (14% of ωB97M-V's).", "of_which_eV": {"spin–orbit": -0.01}}, "the_ion's_relaxation_from_the_neutral's_structure_in_ωB97M-V_eV": -0.05, "the_extra_electron's_orbital_in_the_relaxed_anion_in_ωB97M-V": {"percent_on": {"Co 3d": 60, "Co 4s": 37}, "rms_radius_Å": 1.3, "without_that_electron_it_is_a": "quartet"}}, "breaking": {"a_threshold_is": "The least energy that an electron has to bring, for two parts at rest in their lowest forms. An ion can appear later than that, since no barrier or rate of breaking is calculated, and attachment happens only at the molecule's resonances, which aren't calculated either. A negative threshold means that the step gives out energy. To break a bond into neutrals or an ion pair, an electron usually has to excite the molecule first, which can take several eV more than the energy given. Only the breaks that are listed were calculated, and another, such as one within a ligand or the loss of H2 or HX, may need less.", "breaks": [{"parts": [{"species": "CoCl", "name": "cobalt monochloride", "spins": {"CoCl": "triplet", "CoCl⁺": "quartet", "CoCl⁻": "quartet"}, "in_ωB97M-V_eV": {"adiabatic ionisation energy": 8.75, "adiabatic electron affinity": 1.36}}, {"species": "F", "name": "fluorine atom", "spins": {"F": "doublet", "F⁺": "triplet", "F⁻": "singlet"}, "in_ωB97M-V_eV": {"adiabatic ionisation energy": 17.43, "adiabatic electron affinity": 3.34}}], "thresholds": [{"bond dissociation energy at 0 K": "CoFCl → CoCl + F", "eV": {"ωB97M-V": 4.96, "PBE0-D3(BJ)": 5.02, "r²SCAN-D4": 5.06, "B2GP-PLYP-D3(BJ)": 5.49, "CCSD(T)": 5.32}, "agreement": "They agree on its sign, and span 0.53 eV (11% of ωB97M-V's).", "of_which_eV": {"zero-point": -0.06, "spin–orbit": -0.09}}, {"dissociative ionisation": "e⁻ + CoFCl → CoCl⁺ + F + 2 e⁻", "eV": {"ωB97M-V": 13.71, "PBE0-D3(BJ)": 13.61, "r²SCAN-D4": 13.76, "B2GP-PLYP-D3(BJ)": 13.74, "CCSD(T)": 13.87}, "agreement": "They agree on its sign, and span 0.26 eV (2% of ωB97M-V's).", "of_which_eV": {"zero-point": -0.05, "spin–orbit": 0.0}, "dissociation_energy_of_CoFCl⁺_into_these_in_ωB97M-V_eV": 2.81}, {"dissociative ionisation": "e⁻ + CoFCl → CoCl + F⁺ + 2 e⁻", "eV": {"ωB97M-V": 22.39, "PBE0-D3(BJ)": 22.45, "r²SCAN-D4": 22.59, "B2GP-PLYP-D3(BJ)": 22.85, "CCSD(T)": 22.65}, "agreement": "They agree on its sign, and span 0.46 eV (2% of ωB97M-V's).", "of_which_eV": {"zero-point": -0.06, "spin–orbit": -0.09}, "dissociation_energy_of_CoFCl⁺_into_these_in_ωB97M-V_eV": 11.5}, {"dissociative attachment": "e⁻ + CoFCl → CoCl⁻ + F", "eV": {"ωB97M-V": 3.61, "PBE0-D3(BJ)": 3.56, "r²SCAN-D4": 3.5, "B2GP-PLYP-D3(BJ)": 3.78, "CCSD(T)": 3.74}, "agreement": "They agree on its sign, and span 0.28 eV (8% of ωB97M-V's).", "of_which_eV": {"zero-point": -0.07, "spin–orbit": 0.0}, "dissociation_energy_of_CoFCl⁻_into_these_in_ωB97M-V_eV": 5.92}, {"dissociative attachment": "e⁻ + CoFCl → CoCl + F⁻", "eV": {"ωB97M-V": 1.63, "PBE0-D3(BJ)": 1.8, "r²SCAN-D4": 1.78, "B2GP-PLYP-D3(BJ)": 2.13, "CCSD(T)": 1.98}, "agreement": "They agree on its sign, and span 0.50 eV (31% of ωB97M-V's).", "of_which_eV": {"zero-point": -0.06, "spin–orbit": -0.09}, "dissociation_energy_of_CoFCl⁻_into_these_in_ωB97M-V_eV": 3.94}, {"ion pair": "e⁻ + CoFCl → CoCl⁺ + F⁻ + e⁻", "eV": {"ωB97M-V": 10.37, "PBE0-D3(BJ)": 10.39, "r²SCAN-D4": 10.48, "B2GP-PLYP-D3(BJ)": 10.39, "CCSD(T)": 10.52}, "agreement": "They agree on its sign, and span 0.15 eV (1% of ωB97M-V's).", "of_which_eV": {"zero-point": -0.05, "spin–orbit": 0.0}}]}, {"parts": [{"species": "CoF", "name": "cobalt monofluoride", "spins": {"CoF": "triplet", "CoF⁺": "quartet", "CoF⁻": "quartet"}, "in_ωB97M-V_eV": {"adiabatic ionisation energy": 8.71, "adiabatic electron affinity": 1.41}}, {"species": "Cl", "name": "chlorine atom", "spins": {"Cl": "doublet", "Cl⁺": "triplet", "Cl⁻": "singlet"}, "in_ωB97M-V_eV": {"adiabatic ionisation energy": 12.99, "adiabatic electron affinity": 3.59}}], "thresholds": [{"bond dissociation energy at 0 K": "CoFCl → CoF + Cl", "eV": {"ωB97M-V": 4.25, "PBE0-D3(BJ)": 4.37, "r²SCAN-D4": 4.33, "B2GP-PLYP-D3(BJ)": 4.46, "CCSD(T)": 4.44}, "agreement": "They agree on its sign, and span 0.21 eV (5% of ωB97M-V's).", "of_which_eV": {"zero-point": -0.04, "spin–orbit": -0.13}}, {"dissociative ionisation": "e⁻ + CoFCl → CoF⁺ + Cl + 2 e⁻", "eV": {"ωB97M-V": 12.96, "PBE0-D3(BJ)": 13.0, "r²SCAN-D4": 13.12, "B2GP-PLYP-D3(BJ)": 12.93, "CCSD(T)": 13.01}, "agreement": "They agree on its sign, and span 0.19 eV (1% of ωB97M-V's).", "of_which_eV": {"zero-point": -0.04, "spin–orbit": -0.05}, "dissociation_energy_of_CoFCl⁺_into_these_in_ωB97M-V_eV": 2.07}, {"dissociative ionisation": "e⁻ + CoFCl → CoF + Cl⁺ + 2 e⁻", "eV": {"ωB97M-V": 17.24, "PBE0-D3(BJ)": 17.34, "r²SCAN-D4": 17.35, "B2GP-PLYP-D3(BJ)": 17.35, "CCSD(T)": 17.35}, "agreement": "They agree on its sign, and span 0.11 eV (1% of ωB97M-V's).", "of_which_eV": {"zero-point": -0.04, "spin–orbit": -0.1}, "dissociation_energy_of_CoFCl⁺_into_these_in_ωB97M-V_eV": 6.34}, {"dissociative attachment": "e⁻ + CoFCl → CoF⁻ + Cl", "eV": {"ωB97M-V": 2.84, "PBE0-D3(BJ)": 2.89, "r²SCAN-D4": 2.79, "B2GP-PLYP-D3(BJ)": 2.88, "CCSD(T)": 2.85}, "agreement": "They agree on its sign, and span 0.10 eV (4% of ωB97M-V's).", "of_which_eV": {"zero-point": -0.05, "spin–orbit": -0.04}, "dissociation_energy_of_CoFCl⁻_into_these_in_ωB97M-V_eV": 5.15}, {"dissociative attachment": "e⁻ + CoFCl → CoF + Cl⁻", "eV": {"ωB97M-V": 0.67, "PBE0-D3(BJ)": 0.85, "r²SCAN-D4": 0.76, "B2GP-PLYP-D3(BJ)": 0.95, "CCSD(T)": 0.92}, "agreement": "They agree on its sign, and span 0.28 eV (42% of ωB97M-V's).", "of_which_eV": {"zero-point": -0.04, "spin–orbit": -0.09}, "dissociation_energy_of_CoFCl⁻_into_these_in_ωB97M-V_eV": 2.98}, {"ion pair": "e⁻ + CoFCl → CoF⁺ + Cl⁻ + e⁻", "eV": {"ωB97M-V": 9.38, "PBE0-D3(BJ)": 9.48, "r²SCAN-D4": 9.55, "B2GP-PLYP-D3(BJ)": 9.42, "CCSD(T)": 9.49}, "agreement": "They agree on its sign, and span 0.17 eV (2% of ωB97M-V's).", "of_which_eV": {"zero-point": -0.04, "spin–orbit": -0.01}}]}], "notes": ["In ωB97M-V the lowest dissociative ionisation here is e⁻ + CoFCl → CoF⁺ + Cl + 2 e⁻, at 12.96 eV. It's the lowest in the other methods too.", "In ωB97M-V the lowest dissociative attachment here is e⁻ + CoFCl → CoF + Cl⁻, at 0.67 eV. It's the lowest in the other methods too."]}, "structures": [{"species": "CoFCl", "spin": "quartet", "⟨S²⟩_in_ωB97M-V": 3.76, "spins_relaxed": ["doublet", "quartet"], "starts_relaxed": {"by the learned potential": 14, "by DFT": 11}, "in_ωB97X-D3(BJ)": {"parts": [{"part": "Co", "count": 1, "Hirshfeld_charge_e": 0.59, "Hirshfeld_spin": 2.78}, {"part": "F", "count": 1, "distances_Å": {"Co–F": 1.746}, "Hirshfeld_charge_e": -0.32, "Hirshfeld_spin": 0.12}, {"part": "Cl", "count": 1, "distances_Å": {"Co–Cl": 2.114}, "Hirshfeld_charge_e": -0.27, "Hirshfeld_spin": 0.1}], "angles_degrees": {"Cl–Co–F": [180]}, "zero_point_energy_eV": 0.083, "harmonic_wavenumbers_cm⁻¹": "118 122 411 691", "atoms_Å": "Co 0.000 0.000 0.000; F -0.806 0.981 1.199; Cl 0.977 -1.186 -1.452"}}, {"species": "CoFCl⁺", "spin": "quintet", "⟨S²⟩_in_ωB97M-V": 6.02, "spins_relaxed": ["singlet", "triplet", "quintet", "septet"], "starts_relaxed": {"by the learned potential": 58, "by DFT": 17}, "in_ωB97X-D3(BJ)": {"parts": [{"part": "Co", "count": 1, "Hirshfeld_charge_e": 0.96, "Hirshfeld_spin": 3.1}, {"part": "F", "count": 1, "distances_Å": {"Co–F": 1.676}, "Hirshfeld_charge_e": -0.13, "Hirshfeld_spin": 0.34}, {"part": "Cl", "count": 1, "distances_Å": {"Co–Cl": 2.013}, "Hirshfeld_charge_e": 0.17, "Hirshfeld_spin": 0.56}], "angles_degrees": {"Cl–Co–F": [180]}, "zero_point_energy_eV": 0.088, "harmonic_wavenumbers_cm⁻¹": "46 58 498 824", "atoms_Å": "Co 0.000 0.000 0.000; F -0.782 0.946 1.141; Cl 0.944 -1.137 -1.367"}}, {"species": "CoFCl⁻", "spin": "triplet", "⟨S²⟩_in_ωB97M-V": 2.05, "spins_relaxed": ["singlet", "triplet", "quintet"], "starts_relaxed": {"by the learned potential": 26, "by DFT": 14}, "in_ωB97X-D3(BJ)": {"parts": [{"part": "Co", "count": 1, "Hirshfeld_charge_e": -0.1, "Hirshfeld_spin": 1.92}, {"part": "F", "count": 1, "distances_Å": {"Co–F": 1.826}, "Hirshfeld_charge_e": -0.44, "Hirshfeld_spin": 0.04}, {"part": "Cl", "count": 1, "distances_Å": {"Co–Cl": 2.174}, "Hirshfeld_charge_e": -0.46, "Hirshfeld_spin": 0.04}], "angles_degrees": {"Cl–Co–F": [180]}, "zero_point_energy_eV": 0.07, "harmonic_wavenumbers_cm⁻¹": "130 132 326 548", "atoms_Å": "Co 0.000 0.000 0.000; F -0.864 0.965 1.287; Cl 1.025 -1.152 -1.532"}}], "notes_on_the_results": {"doubts": ["ωB97M-V is 0.36 eV from CCSD(T) for CoFCl → CoCl + F, so the main value is unsure.", "In the reference determinant of CCSD(T), CoFCl⁻ is a mixture of spins (⟨S²⟩ is 2.19, against 2.00 for a pure triplet), which makes CCSD(T) and B2GP-PLYP-D3(BJ) less sure.", "In the reference determinant of CCSD(T), CoCl is a mixture of spins (⟨S²⟩ is 2.62, against 2.00 for a pure triplet), which makes CCSD(T) and B2GP-PLYP-D3(BJ) less sure.", "In B2GP-PLYP-D3(BJ), CoCl slid away from the electronic state that it started in.", "The methods disagree on the spin of CoF: the quintet is lower in B2GP-PLYP-D3(BJ), by up to 0.10 eV. The relaxed CoF is taken as the triplet in every method.", "In ωB97M-V, CoF is a mixture of spins (⟨S²⟩ is 2.34, against 2.00 for a pure triplet), and no energy is corrected for that.", "In the reference determinant of CCSD(T), CoFCl⁻ at the neutral's structure is a mixture of spins (⟨S²⟩ is 2.17, against 2.00 for a pure triplet), which makes CCSD(T) and B2GP-PLYP-D3(BJ) less sure."]}, "run_times": ["search over shapes, conformers and spins, with the learned potential OrbMol-v2 (3 atoms): 14 s on 4 vCPUs (AMD EPYC).", "ωB97X-D3(BJ) relaxations of a neutral species, with its vibrations, and its single points in four functionals and with spin–orbit coupling, and its ions at that structure, its Hartree–Fock orbitals and its dipole in small fields, in PySCF, 5 runs (1 to 3 atoms): 14 to 623 s each on 4 vCPUs (AMD EPYC).", "CCSD(T) in a quadruple-zeta basis, in PySCF, 12 runs (2 to 3 atoms): 43 to 369 s each on 8 vCPUs (AMD EPYC, Intel Xeon).", "search over the ions' shapes, conformers and spins, with the learned potential OrbMol-v2 (3 atoms): 24 s on 4 vCPUs (AMD EPYC).", "ωB97X-D3(BJ) relaxations of a cation, with its vibrations, and its single points in four functionals and with spin–orbit coupling, in PySCF, 5 runs (1 to 3 atoms): 10 to 474 s each on 4 vCPUs (AMD EPYC, Intel Xeon).", "ωB97X-D3(BJ) relaxations of an anion, with its vibrations, and its single points in four functionals and with spin–orbit coupling, in PySCF, 5 runs (1 to 3 atoms): 13 to 596 s each on 4 vCPUs (AMD EPYC).", "CCSD(T) in a quadruple-zeta basis, in PySCF, 6 runs (1 atoms): 6 to 10 s each on 4 vCPUs (AMD EPYC)."]}